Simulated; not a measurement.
{"formula": "HgCdO2", "space_group": "C2/m", "property": "point defect", "of": {"defect": "Cd on Hg's site"}, "method": {"name": "HSE06 supercell at one k-point, with the atoms relaxed from where r²SCAN left them after a search in PBEsol, and corrected for its size, with r²SCAN's changes of energy in a larger supercell of 128 atoms", "program": "VASP 6.6.1, with our DFT code for the band gap and the permittivities, and pydefect 0.10.1 for the correction", "known_error": "This sort of defect wasn't checked systematically, but donors' levels deeper than 0.1 eV were 0.3 eV from measured ones on average, and anion vacancies' 0.5 eV; those tests had no larger supercell and no relaxation in the hybrid."}, "notes": ["Charges from +2 to −2 were calculated, in a supercell of 64 atoms whose images lie 10.5 Å apart. There, at one mean-value k-point, away from Γ, VASP relaxed 19 defect structures with PBEsol, and then, with r²SCAN, the best at each charge that the defect held. A relaxation stops, often at its first step in the second functional, once it is predicted to gain under 4 meV more in the first or 8 meV in the second, and that gain is counted. One that runs out of steps may have up to 50 meV left. The size correction (after Kumagai and Oba) uses a static permittivity of 7.7 to 10.9 by axis.", "An electron that might trap itself beside it wasn't sought. Only the nearest neighbours are listed, so longer bonds may be left out.", "The remaining notes are on the crystal's structure and ground state.", "The gap of an oxide of Zn, Cd, In or tetravalent Sn in r²SCAN is often half the real one."], "caution": "Some of these results are doubtful; see the notes after them.", "structure": {"cell": {"a": 6.036, "b": 3.473, "c": 6.241, "beta": 99.71}, "sites": [["Hg", "2a", 0, 0, 0], ["Cd", "2d", 0, 0.5, 0.5], ["O", "4i", 0.1336, 0, 0.3123]], "relaxed_in": "r²SCAN", "starting_structure": "a calculated one from the Materials Project"}, "values": {"host_band_gap_eV": 1.98, "stable_charges": [0], "transition_levels": []}, "ground_state": {"method": "r²SCAN", "program": "our DFT code", "energy_above_hull_meV_per_atom": 0, "magnetic_order": "none"}, "notes_on_the_results": {"notes": ["The perfect crystal gains by a distortion that a defect or a carrier set off in another calculation, so it is probably unstable at 0 K, and these numbers are for the undistorted form.", "VASP then relaxed the perfect cell and two of the defect's structures in HSE06, on the same lattice. The perfect cell's atoms moved by up to 0.01 Å, which gained 0.06 eV, and the defect's structures were given the same moves beforehand. The valence-band top is the perfect cell's highest level, moved by r²SCAN's step from its k-point to the true top. The gap of 1.98 eV is HSE06's by our DFT code on r²SCAN's structure, plus the 0.05 eV by which relaxing widened it at the cell's k-point. These values leave out spin–orbit coupling, which widens the ground state's gap by 0.04 eV.", "With r²SCAN, VASP also relaxed the states that are stable or nearly so in a larger supercell, of 128 atoms whose images lie 13.9 Å apart, and corrected them likewise. That changed their energies by −0.01 eV at 0. HSE06 wasn't run in that cell, and its energies at those charges are given the same changes.", "The defect is neutral at every Fermi level, with no level found in the gap. No positive state was found to be stable in the gap. No negative state was found to be stable in the gap.", "Counting from the valence-band top, the study from r²SCAN's energies, in HSE06's gap of 1.93 eV on r²SCAN's structure, has no level in the gap.", "At a charge of 0, it has 2 O at 1.98 Å, where Hg had 2 O at 1.97 Å.", "The defect's own relaxation in HSE06 gained 0.10 eV at +2 and 0.00 eV at 0."]}, "run_times": {"this_property": ["Our DFT code, r²SCAN single point (4 atoms, 147 k-points): 7 s on 4 vCPUs (AMD EPYC).", "Our DFT code, HSE06 single point (4 atoms, 256 k-points): 23 s on 16 vCPUs (AMD EPYC).", "Our DFT code, r²SCAN single point with band energies (4 atoms, 288 k-points, bands at 4 k-points): 6 s on 4 vCPUs (AMD EPYC).", "Our DFT code, r²SCAN DFPT Γ-point phonons, permittivity and Born charges with their ground state (4 atoms, 324 k-points, further k-points of its own for the field's response): 33 s on 16 vCPUs (Intel Xeon).", "pydefect, finite-size charge corrections, 17 runs: 2 to 4 s each on 4 vCPUs, summing to 48 s.", "Its runs, timed or not, include those on the perfect crystal, and the semilocal search for the defect's structures."]}}